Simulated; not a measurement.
{"formula": "BaVO3", "space_group": "P1", "property": "relaxed structure and formation energy", "method": {"name": "r²SCAN+U (U = 1 eV on V)", "program": "dft", "known_error": "On oxides and halides with a U in our tests, it missed measured formation enthalpies by 0.03 eV per atom and volumes by 1% on average. Its competing phases and elements may have used any of our builds. Put on one zero, their energies agreed within 0.13 meV per atom in nine of ten, but about one magnetic run in fifty ended in another state."}, "notes": ["A learned potential took the relaxation's first steps, and DFT finished it. No distortion of lower symmetry was looked for, except any that an order of spins or orbitals brings, so the crystal may be unstable against one.", "The hull is built from a list of measured and predicted phases of these elements, in the same method. Most of those were relaxed by a learned potential and then loosely by DFT, which in a few left the potential's cell as it was.", "The energies of the metals with a U, and of O₂, F₂ and Cl₂, each have a shift that is fitted to measured formation enthalpies.", "A label such as Ba1 counts that element's sites, in the structure's order.", "The formation energy is relative to bcc Ba, V's fitted energy and O₂'s fitted energy.", "Its gap is called direct or indirect in the zone of the magnetic cell, which is twice as large as the crystal's primitive cell and folds its bands.", "In our tests on oxides, the gap in r²SCAN with a U missed measured ones by 0.5 eV on average, and was about as often too wide as too narrow.", "r²SCAN+U can choose the wrong magnetic order, or give one to a crystal that really has none.", "With a U, an order of the d orbitals can distort a crystal far more than it really does."], "caution": "Some of these results are doubtful; see the notes after them.", "values": {"formation_energy_eV_per_atom": -2.892, "energy_above_hull_meV_per_atom": 63, "band_gap_eV": 0.69, "gap_is_direct": false, "least_direct_gap_eV": 0.81, "density_g_per_cm3": 6.02, "volume_Å3_per_atom": 13.04, "magnetic_order": "antiferromagnetic", "kind_of_order_is_decided_in_this_method": true, "net_moment_μB_per_formula_unit": 0.0, "dimensions_of_bonding": 3, "is_polar": true, "nearest_neighbours_Å": {"V–O": 1.78, "Ba–O": 2.77}, "neighbours": {"Ba1, Ba2, Ba4 and Ba5": "12 O at 2.77 to 2.98 Å", "Ba3": "12 O at 2.79 to 2.88 Å [BaO₁₂ cuboctahedron]", "V1": "6 O at 1.80 to 2.19 Å [VO₆ octahedron, uneven bonds, angles 86 to 97°]", "V2 and V3": "6 O at 1.80 to 2.17 Å [VO₆ octahedron, uneven bonds, angles 75 to 99°]", "V4": "6 O at 1.78 to 2.02 Å [VO₆ octahedron, uneven bonds, angles 81 to 100°]", "V5": "6 O at 1.98 to 2.10 Å [VO₆ octahedron]", "O1 and O5": "2 V at 1.90 to 2.02 Å (84° apart) and 4 Ba at 2.85 to 2.96 Å", "O2, O3, O6, O10, O13 and O15": "2 V at 1.88 to 2.07 Å (172 to 179° apart) and 4 Ba at 2.79 to 2.93 Å", "O4, O7, O9 and O12": "2 V (1 at 1.78 to 1.86 and 1 at 2.09 to 2.17 Å) (82° apart) and 4 Ba at 2.77 to 2.92 Å", "O8, O11 and O14": "2 V (1 at 1.80 and 1 at 2.10 to 2.19 Å) (170 to 175° apart) and 4 Ba at 2.83 to 2.98 Å"}, "shortest_distances_of_other_pairs_Å": {"V–V": 2.6, "Ba–V": 3.21, "Ba–Ba": 3.91}, "lowest_mixture_of_other_formulas": [{"formula": "Ba3V2O8", "space_group": "R-3m", "share_of_atoms": 0.843, "formation_energy_eV_per_atom": -3.077, "structure_is_from": "the Materials Project"}, {"formula": "BaV10O15", "space_group": "Cmce", "share_of_atoms": 0.141, "formation_energy_eV_per_atom": -2.559, "structure_is_from": "the Materials Project"}, {"formula": "V", "share_of_atoms": 0.016}], "energy_above_that_mixture_meV_per_atom": 63}, "structure": {"cell": {"a": 5.679, "b": 5.693, "c": 11.625, "alpha": 89.04, "beta": 89.88, "gamma": 60.17}, "sites": [["Ba", "1a", 0, 0, 0], ["Ba", "1a", 0.017, 0.9944, 0.3892], ["Ba", "1a", 0.3292, 0.3336, 0.7924], ["Ba", "1a", 0.6634, 0.6662, 0.5864], ["Ba", "1a", 0.6816, 0.6683, 0.1974], ["V", "1a", 0.0009, 0.9956, 0.7034], ["V", "1a", 0.3218, 0.3363, 0.5157], ["V", "1a", 0.3272, 0.332, 0.0689], ["V", "1a", 0.3725, 0.3291, 0.292], ["V", "1a", 0.6631, 0.6657, 0.8875], ["O", "1a", 0.0514, 0.4766, 0.3988], ["O", "1a", 0.1542, 0.1665, 0.5981], ["O", "1a", 0.1637, 0.6668, 0.596], ["O", "1a", 0.1881, 0.6303, 0.1944], ["O", "1a", 0.1985, 0.186, 0.1873], ["O", "1a", 0.3272, 0.8357, 0.7931], ["O", "1a", 0.4858, 0.0326, 0.39], ["O", "1a", 0.4935, 0.4914, 0.9963], ["O", "1a", 0.4949, 0.4861, 0.3892], ["O", "1a", 0.4972, 0.9987, 0.9884], ["O", "1a", 0.6475, 0.1753, 0.5876], ["O", "1a", 0.6521, 0.1781, 0.1955], ["O", "1a", 0.8286, 0.334, 0.792], ["O", "1a", 0.8334, 0.8476, 0.7839], ["O", "1a", 0.9962, 0.5007, 0.9869]], "relaxed_in": "r²SCAN+U (U = 1 eV on V)", "before_relaxation": {"source": "a calculated one from the Materials Project", "space_group": "P-3m1", "cell": {"a": 5.778, "c": 11.741}, "sites": [["Ba", "1a", 0, 0, 0], ["Ba", "2d", "1/3", "2/3", 0.21], ["Ba", "2d", "1/3", "2/3", 0.5944], ["V", "1b", 0, 0, 0.5], ["V", "2c", 0, 0, 0.2766], ["V", "2d", "1/3", "2/3", 0.9083], ["O", "3e", 0.5, 0, 0], ["O", "6i", 0.15, 0.85, 0.3995], ["O", "6i", 0.1664, 0.8336, 0.8002]]}}, "notes_on_the_results": {"notes": ["The crystal's relaxation began in space group P-3m1 with 25 atoms in the primitive cell, and didn't keep that symmetry.", "Through their 12 O, Ba1, Ba2, Ba4 and Ba5 each share faces with 7 Ba and 7 V, and corners with 9 Ba and 3 V. Through its 12 O, Ba3 shares faces with 6 Ba and 8 V, and corners with 12 Ba. Through their 6 O, V1 and V5 each share faces with 8 Ba, and corners with 6 V (V–O–V 170 to 179°). Through their 6 O, V2 and V3 each share faces with 7 Ba and 1 V, and corners with 3 Ba and 3 V (V–O–V 170 to 175°). Through its 6 O, V4 shares faces with 6 Ba and 2 V, and corners with 6 Ba.", "Another structure of this formula, one from the Materials Project in space group C2, lies 3 meV per atom above the crystal, which counts as a tie, and has nearly the same volume.", "The lowest calculated mixture of competing phases rests on the fitted energy of V, with which that metal's compounds are usually off by 0.1 eV for each of its atoms, and seldom by over 0.3. Alloys and other metal-rich compounds of V are left out in r²SCAN+U, and one of them might lower the mixture.", "Occupations of the d shells' natural orbitals, out of 1 for each spin, with U = 1 eV on V: V4, majority 0.39, 0.38, 0.30, 0.29, 0.26 and minority 0.39, 0.38, 0.28 × 2, 0.26; V3, majority 0.93, 0.36, 0.31, 0.28, 0.27 and minority 0.31, 0.27, 0.22, 0.20, 0.15; V2, majority 0.94, 0.36, 0.28, 0.27, 0.26 and minority 0.32, 0.27, 0.22, 0.21, 0.15; V1, majority 0.96, 0.34, 0.33, 0.30, 0.26 and minority 0.29, 0.25, 0.20, 0.17, 0.13. Other sites are left out.", "The electrons with a U may settle in several states, and this is the lowest that a search found in this cell. The orbitals with a U have less symmetry than the starting structure, and the atoms were free to follow."]}, "run_times": {"relaxation_and_ground_state": ["The learned potential PET-OMat, first guess at the structure, which DFT may not use (25 atoms): 10 s on 4 vCPUs (AMD EPYC).", "r²SCAN+U single point, 2 runs (25 atoms, 36 k-points, spin-polarised): 52 to 90 s each on 4 vCPUs (AMD EPYC).", "r²SCAN+U search for the lowest filling of the orbitals, 3 runs (25 atoms, spin-polarised, light settings): from 64 s (12 k-points) to 16 min (9 k-points) on 4 vCPUs (AMD EPYC), summing to 20 min.", "r²SCAN+U search for the lowest filling of the orbitals (50 atoms, 6 k-points, spin-polarised, light settings): 30 s on 16 vCPUs (AMD EPYC).", "r²SCAN+U single point, 5 runs (25 atoms): from 20 s (60 k-points, light settings) to 2.2 min (36 k-points, spin-polarised) on 4 vCPUs (AMD EPYC), summing to 6.9 min.", "r²SCAN+U single point, 99 runs: from 15 s (25 atoms, 60 k-points, spin-polarised, light settings) to 3.9 min (50 atoms, 36 k-points, spin-polarised, light settings) on 16 vCPUs, summing to 87 min.", "r²SCAN+U relaxation, 17 runs: from 48 s (25 atoms, 120 k-points, 8 steps) to 6.3 min (50 atoms, 45 k-points, spin-polarised, 11 steps) on 16 vCPUs (AMD EPYC), summing to 42 min.", "r²SCAN+U single point with band energies, 3 runs (50 atoms, 64 k-points, spin-polarised): from 1.8 min (bands at 15 k-points) to 4.8 min (bands at 128 k-points) on 16 vCPUs (AMD EPYC), summing to 9.1 min.", "Together these used 39 vCPU-hours."]}}